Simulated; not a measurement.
{"formula": "ScIrF6", "space_group": "R-3", "property": "orbital make-up of the electronic states", "method": {"name": "r²SCAN, with Löwdin's projections of the states", "program": "our DFT code", "known_error": "In our tests on 61 crystals, our DFT code and VASP agreed within 0.05 eV on a centre and 1 point on a share nine times in ten, but another choice of orbitals often changes a share by 10 to 60% of itself, and typically moves a centre by 0.1 eV, or by 0.3 for an early metal's d and 0.7 for a metal's p."}, "notes": ["Our DFT code projects the states on free atoms' orbitals, made orthogonal by Löwdin's method, and our own script averages over energy, so counts and shares are approximate.", "A shell's centre is the mean energy of the middle 80% of its filled states, over all its element's atoms, and its marks are the means around their 10% and 90% points. Its count includes its share of the bonds, so a formally empty shell has one too.", "What a shell has below the lowest energy that is counted, as in the 2s bands of N, O and F, is left out, so its count can be short.", "Energies are from the valence-band top, and states are counted down to −12 eV. A shell may have gaps between its marks, so its centre is a mean and needn't be a level. Weight in a distant band can pull a mark far out, and the centre too.", "The shares of the highest filled and the lowest empty state are means over any states that are degenerate with them. Those within 0.3 eV can differ, since a flatter band nearby can outweigh that state.", "The rest of the states lies in shells that aren't named, such as most elements' outer s, or in no orbital, as between the atoms. Most metals' empty p shells aren't projected on, so their neighbours' counts and shares take in part of that weight.", "The d shell of Sc is wide enough to take in part of the neighbours' states, so its weight in the filled states can be too high.", "These states are calculated without spin–orbit coupling, which would split Ir 5d.", "The remaining notes are on the crystal's structure and ground state.", "In our tests on compounds of Rh, Ir, Pd, Pt or Au with oxygen or a halogen, the gap in r²SCAN was typically 30 to 50% narrower than HSE06's, which may itself be too wide.", "With spin–orbit coupling a gap in r²SCAN is usually too narrow, so it needn't be nearer the real one than the gap without."], "values": {"filled_shells": {"Sc 3d": {"electrons_per_atom": 1.0, "centre_eV": -5.76, "lower_mark_eV": -7.4, "upper_mark_eV": -2.4}, "Ir 5d": {"electrons_per_atom": 6.9, "centre_eV": -1.73, "lower_mark_eV": -6.9, "upper_mark_eV": -0.1}, "F 2p": {"electrons_per_atom": 5.6, "centre_eV": -5.18, "lower_mark_eV": -7.0, "upper_mark_eV": -3.8}}, "shares_within_0.3_eV_of_the_valence_band_top_percent": {"Ir 5d": 78, "F 2p": 20, "Sc 3d": 2, "the rest": 1}, "shares_within_0.3_eV_of_the_conduction_band_bottom_percent": {"Ir 5d": 56, "Sc 3d": 24, "F 2p": 13, "the rest": 7}, "shares_of_the_highest_filled_state_percent": {"Ir 5d": 77, "F 2p": 22, "the rest": 1}, "shares_of_the_lowest_empty_state_percent": {"Ir 5d": 55, "Sc 3d": 28, "F 2p": 10, "the rest": 8}}, "structure": {"cell": {"a": 5.144, "c": 14.101}, "sites": [["Sc", "3a", 0, 0, 0], ["Ir", "3b", 0, 0, 0.5], ["F", "18f", 0.0029, 0.3694, 0.2502]], "relaxed_in": "r²SCAN", "starting_structure": "a calculated one from the Alexandria database"}, "ground_state": {"method": "r²SCAN", "program": "our DFT code", "energy_above_hull_meV_per_atom": 20, "magnetic_order": "none"}, "run_times": {"this_property": ["Our DFT code, r²SCAN single point with density of states (8 atoms, 6×6×6 k-mesh, 13×13×13 k-mesh for the density of states): 8 s on 16 vCPUs (AMD EPYC)."]}}